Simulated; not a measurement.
{"material": "amorphous SiO₂/largely crystalline HfO₂ with an oxide layer of 50% Ba and 50% Mg, at 10.9×10¹⁴ cations/cm²", "family": "thinner and thicker dipole layers between amorphous silica and largely crystalline hafnia", "design": {"dopant": "Ba", "codopant": "Mg", "share": 50, "cations": 12}, "added_cations_1e14_per_cm2": {"Ba": 5.44, "Mg": 5.44}, "method": "Learned potentials made this structure. NEP89 quenched the two films, and PET-MAD relaxed them, and then, with every mass set to 25 u, melted the middle of the stack at 5000 K, held it at 3200 K for 4.5 ps, cooled it to 1400 K in 9 ps and then to 100 K, and relaxed it. r²SCAN at 500 eV (PAW, Γ point, dipole correction) then relaxed it for up to 12 steps, towards 0.12 eV/Å. Atoms tagged 0 stayed where the potentials put them, and those tagged 2 moved as one body. The undoped stacks' and crystalline oxides' values were calculated beforehand in the DFT code, with the same PAW files. A threshold shift is the vacuum step of a blank, which is the same stack with a layer of HfO₂, less this stack's. The blank's layer has as many cations as this one. What HSE06 adds to the blank is taken from a blank with eight. No cell was tested for whether bonds still join the silica to the hafnia.", "check_against_measurements": "At this dose the method failed its check. With La, Al and Y, mean shifts from the blank were 0.37 V off, where predicting no shift gives 0.29, though the three came out in the measured order. From the stack with no layer, which wasn't the check's zero, they were 0.20 V off. The measured values were interpolated or scaled from other doses, and the other elements and quantities are unchecked at this one. No measured shift was compared for Ba. Measured with Mg alone, in other stacks: −0.2 V (Ritzenthaler et al., ICICDT 2015) and −0.5 V (Sato et al., VLSI Symposium 2008), both at unknown doses.", "limits": "There is no silicon channel, gate metal or fixed charge, and the layer was put at the interface by hand. The potentials have no explicit long-range electrostatics. PET-MAD's energies favour large dipoles more than r²SCAN's do, so it probably exaggerates differences between layers. The slab's free faces can set its gap. The melt's height is fixed by an assumed volume for each oxide, which the added thickness mostly repeats.", "note": "This is one small glass. Its step scatters from glass to glass by 0.6 to 1.2 V, depending on the layer, so only the mean of many is a prediction. A state's shares are as the DFT code divides it among the atoms, and another division would give other shares.", "zero_of_the_shifts": "The blank only adds HfO₂ to HfO₂, which should shift nothing, yet its vacuum step lies 0.41 ± 0.05 V from that of the stack with no layer, for an unknown cause. So the zero of these shifts is unsure by about that much, and those from the blank were mostly more negative than the measured ones.", "threshold_shift_of_all_cells_V": {"mean": -1.386, "standard_error": 0.094, "cells": 127, "mean_from_the_stack_with_no_layer": -0.976}, "r2SCAN": {"vacuum_step_hafnia_less_silica_eV": -0.061, "slab_gap_eV": 3.977, "highest_filled_state_shares": {"O": 0.95, "Si": 0.0, "Hf": 0.04, "Mg": 0.0, "Ba": 0.0}, "lowest_empty_state_shares": {"O": 0.65, "Si": 0.14, "Hf": 0.07, "Mg": 0.03, "Ba": 0.1}, "threshold_shift_V": -1.921, "largest_force_left_eV_per_angstrom": 0.105, "dopants": {"Ba": {"effective_coordination_number": 5.89, "oxygen_bond_angstrom": 2.769, "share_of_its_oxygens_on_Si": 0.44, "share_of_its_oxygens_on_Hf": 0.65}, "Mg": {"effective_coordination_number": 3.76, "oxygen_bond_angstrom": 1.965, "share_of_its_oxygens_on_Si": 0.48, "share_of_its_oxygens_on_Hf": 0.57}}, "Si_O_Si_bridges": 40, "oxygens_on_one_Si": 16, "O_O_bonds": 0}, "structure_from_the_learned_potentials": {"cell_angstrom": [10.5, 10.5, 30.0], "elements": "O O O O Si O Si O O O O O Si O O Si Si Si O Si Si O O O Si O Si O O Si O O O Si O O O O O Si Si O O Si O O O O O Si Si O O O O O O Si Si O Si O O O Si Si O O Si O O Si O O Hf Hf O O O O O O O O O Hf Hf O Hf O Hf Hf Hf Hf O O Hf O Hf O O O O O O O O Hf Hf O Hf Hf Hf O O O Hf O O O O O O Hf O Hf O O O O O O Hf Hf O O O Hf O O O O Hf Hf Mg O Mg O O O O O Ba Ba O O Ba Mg O Mg O O O Mg Mg Ba Ba Ba", "tags": "101100001101111010111001000011101101111100010001011101000000111001010010112112121122211212111222212212111212222211222221211211111212212111122212111111111111111111111111", "positions_angstrom": [[4.065, 8.81, 9.464], [8.443, 6.073, 7.794], [6.016, 5.129, 12.063], [6.166, 6.689, 15.846], [9.724, 2.888, 8.276], [2.887, 0.908, 7.98], [4.263, 3.494, 6.948], [10.034, 6.24, 5.785], [0.826, 9.172, 10.08], [9.243, 2.054, 9.581], [4.219, 4.968, 6.281], [10.135, 6.538, 10.117], [3.457, 1.796, 9.215], [3.695, 4.27, 11.654], [0.886, 0.545, 11.91], [7.697, 0.242, 5.806], [2.271, 3.556, 11.339], [8.454, 5.959, 6.161], [4.885, 9.479, 11.828], [4.464, 5.382, 12.582], [3.825, 1.56, 16.044], [3.634, 6.554, 8.143], [2.22, 6.694, 5.979], [7.97, 1.568, 15.058], [1.938, 1.7, 6.894], [7.77, 4.581, 5.571], [6.352, 8.117, 6.065], [4.83, 7.526, 5.921], [7.743, 5.322, 10.13], [5.035, 9.831, 10.248], [8.988, 3.963, 14.439], [3.028, 2.708, 6.192], [8.897, 8.825, 8.973], [9.1, 5.644, 9.218], [8.655, 2.882, 7.088], [7.48, 7.36, 11.802], [4.157, 5.011, 14.086], [2.3, 8.945, 12.348], [2.474, 2.229, 10.401], [8.887, 2.406, 13.983], [7.491, 9.409, 8.449], [9.236, 10.458, 5.362], [0.541, 7.594, 7.879], [0.833, 9.451, 11.731], [6.641, 9.567, 5.333], [3.904, 3.24, 8.54], [10.012, 4.357, 8.91], [6.593, 9.836, 9.757], [6.643, 8.289, 7.648], [3.863, 7.184, 9.595], [6.661, 6.262, 11.027], [4.237, 8.747, 14.276], [7.672, 0.173, 7.44], [4.121, 6.96, 12.367], [0.144, 10.117, 7.647], [0.609, 8.67, 5.478], [5.844, 3.1, 6.777], [0.024, 8.908, 8.727], [0.727, 7.261, 6.279], [7.322, 1.73, 5.253], [1.088, 6.11, 10.881], [1.419, 3.073, 12.595], [2.451, 6.881, 10.354], [1.306, 0.767, 5.722], [0.179, 10.134, 6.016], [3.813, 8.54, 12.769], [0.671, 2.4, 7.695], [5.354, 6.64, 10.079], [3.73, 6.478, 6.545], [7.495, 7.1, 5.519], [4.656, 0.925, 9.922], [7.357, 3.101, 6.16], [8.094, 4.117, 19.929], [2.06, 1.663, 20.11], [7.518, 7.192, 24.318], [1.115, 3.559, 20.56], [9.887, 5.288, 16.776], [8.666, 1.942, 24.746], [10.375, 3.492, 19.004], [8.992, 3.694, 22.933], [10.132, 1.997, 21.126], [10.186, 8.94, 21.188], [3.416, 5.439, 24.744], [1.019, 3.69, 22.741], [0.98, 8.942, 24.699], [0.773, 0.171, 20.516], [8.191, 5.427, 15.666], [8.668, 8.94, 24.747], [8.643, 2.076, 19.586], [6.267, 3.694, 22.734], [4.588, 7.283, 20.236], [6.646, 2.356, 16.651], [0.938, 7.434, 20.491], [7.519, 3.692, 24.32], [3.422, 8.946, 24.743], [6.226, 8.944, 24.688], [4.858, 8.944, 23.213], [4.759, 8.339, 18.423], [10.11, 8.943, 23.224], [3.421, 1.943, 24.742], [2.985, 1.116, 14.766], [3.738, 3.692, 22.926], [7.785, 8.765, 17.636], [1.839, 9.195, 19.792], [9.853, 0.296, 19.099], [3.742, 7.193, 22.933], [2.688, 6.717, 19.848], [4.858, 1.944, 23.213], [7.522, 0.191, 24.32], [0.977, 1.944, 24.701], [10.109, 1.943, 23.225], [2.271, 3.691, 24.323], [4.696, 5.139, 16.005], [7.628, 5.609, 17.837], [8.991, 7.196, 22.928], [6.221, 5.443, 24.69], [2.271, 7.192, 24.324], [6.268, 7.191, 22.732], [1.02, 7.195, 22.74], [4.95, 5.346, 20.988], [3.741, 0.195, 22.926], [0.138, 5.45, 20.847], [6.567, 4.078, 15.712], [2.276, 0.192, 24.325], [6.579, 6.89, 19.746], [9.461, 5.292, 18.739], [4.943, 5.569, 18.114], [8.445, 1.993, 17.538], [5.985, 2.97, 18.471], [0.974, 5.447, 24.692], [2.462, 3.998, 19.208], [8.664, 5.445, 24.743], [4.855, 5.442, 23.215], [6.214, 4.704, 19.5], [6.225, 1.945, 24.687], [4.868, 8.966, 21.143], [10.19, 7.253, 18.908], [6.429, 7.406, 17.752], [4.018, 3.186, 16.28], [8.994, 0.192, 22.934], [1.02, 0.191, 22.744], [6.269, 0.192, 22.734], [9.996, 1.22, 16.344], [10.105, 5.446, 23.219], [10.226, 1.928, 11.3], [5.37, 0.941, 16.085], [9.382, 7.108, 12.612], [10.314, 1.657, 14.343], [8.632, 6.844, 14.433], [0.154, 9.894, 16.536], [2.923, 6.003, 16.436], [10.054, 8.868, 12.442], [6.894, 2.693, 10.635], [6.964, 8.846, 14.238], [0.703, 6.211, 12.421], [3.178, 0.944, 17.418], [4.609, 0.508, 19.499], [2.086, 2.404, 18.132], [8.6, 2.251, 12.4], [2.962, 5.562, 18.32], [0.881, 2.462, 16.664], [7.164, 1.018, 20.12], [1.408, 4.574, 10.454], [1.577, 1.345, 13.537], [9.683, 9.022, 17.968], [7.62, 9.149, 20.768], [1.179, 4.629, 14.882], [2.716, 8.927, 16.41]]}, "structure_after_r2SCAN": {"cell_angstrom": [10.5, 10.5, 30.0], "elements": "O O O O Si O Si O O O O O Si O O Si Si Si O Si Si O O O Si O Si O O Si O O O Si O O O O O Si Si O O Si O O O O O Si Si O O O O O O Si Si O Si O O O Si Si O O Si O O Si O O Hf Hf O O O O O O O O O Hf Hf O Hf O Hf Hf Hf Hf O O Hf O Hf O O O O O O O O Hf Hf O Hf Hf Hf O O O Hf O O O O O O Hf O Hf O O O O O O Hf Hf O O O Hf O O O O Hf Hf Mg O Mg O O O O O Ba Ba O O Ba Mg O Mg O O O Mg Mg Ba Ba Ba", "tags": "101100001101111010111001000011101101111100010001011101000000111001010010112112121122211212111222212212111212222211222221211211111212212111122212111111111111111111111111", "positions_angstrom": [[4.084, 8.831, 9.436], [8.443, 6.073, 7.794], [6.019, 5.172, 12.044], [6.171, 6.752, 15.787], [9.724, 2.888, 8.276], [2.887, 0.908, 7.98], [4.263, 3.494, 6.948], [10.034, 6.24, 5.785], [0.83, 9.186, 10.068], [9.233, 2.058, 9.57], [4.219, 4.968, 6.281], [10.144, 6.557, 10.082], [3.46, 1.798, 9.213], [3.7, 4.328, 11.603], [0.894, 0.583, 11.866], [7.697, 0.242, 5.806], [2.275, 3.609, 11.292], [8.454, 5.959, 6.161], [4.896, 9.507, 11.816], [4.462, 5.428, 12.549], [3.842, 1.623, 15.972], [3.634, 6.554, 8.143], [2.22, 6.694, 5.979], [7.978, 1.656, 15.018], [1.938, 1.7, 6.894], [7.77, 4.581, 5.571], [6.352, 8.117, 6.065], [4.83, 7.526, 5.921], [7.747, 5.337, 10.121], [5.044, 9.846, 10.239], [8.984, 4.058, 14.374], [3.028, 2.708, 6.192], [8.897, 8.822, 8.962], [9.106, 5.647, 9.216], [8.655, 2.882, 7.088], [7.502, 7.393, 11.778], [4.154, 5.044, 14.044], [2.316, 8.985, 12.314], [2.496, 2.257, 10.393], [8.886, 2.497, 13.942], [7.491, 9.409, 8.449], [9.236, 10.458, 5.362], [0.541, 7.594, 7.879], [0.848, 9.489, 11.715], [6.641, 9.567, 5.333], [3.904, 3.24, 8.54], [10.012, 4.357, 8.91], [6.601, 9.846, 9.75], [6.643, 8.289, 7.648], [3.878, 7.208, 9.585], [6.676, 6.297, 11.012], [4.229, 8.784, 14.266], [7.672, 0.173, 7.44], [4.126, 7.006, 12.329], [0.144, 10.117, 7.647], [0.609, 8.67, 5.478], [5.844, 3.1, 6.777], [0.024, 8.908, 8.727], [0.727, 7.261, 6.279], [7.322, 1.73, 5.253], [1.102, 6.146, 10.844], [1.392, 3.133, 12.525], [2.457, 6.933, 10.329], [1.306, 0.767, 5.722], [0.179, 10.134, 6.016], [3.816, 8.578, 12.759], [0.671, 2.4, 7.695], [5.375, 6.665, 10.053], [3.73, 6.478, 6.545], [7.495, 7.1, 5.519], [4.664, 0.935, 9.908], [7.357, 3.101, 6.16], [8.126, 4.191, 19.852], [2.091, 1.731, 20.033], [7.593, 7.274, 24.262], [1.144, 3.632, 20.496], [9.908, 5.34, 16.722], [8.741, 2.024, 24.689], [10.407, 3.559, 18.94], [9.067, 3.776, 22.876], [10.181, 2.075, 21.066], [10.237, 9.018, 21.128], [3.49, 5.52, 24.687], [1.093, 3.771, 22.684], [1.054, 9.024, 24.642], [0.804, 0.243, 20.454], [8.202, 5.502, 15.635], [8.742, 9.022, 24.69], [8.682, 2.152, 19.539], [6.341, 3.776, 22.677], [4.623, 7.372, 20.197], [6.657, 2.429, 16.625], [0.964, 7.509, 20.425], [7.593, 3.774, 24.263], [3.496, 9.028, 24.686], [6.3, 9.026, 24.631], [4.932, 9.026, 23.156], [4.765, 8.415, 18.367], [10.184, 9.025, 23.167], [3.496, 2.025, 24.685], [3.037, 1.197, 14.665], [3.812, 3.774, 22.868], [7.781, 8.854, 17.532], [1.853, 9.278, 19.682], [9.86, 0.366, 19.053], [3.817, 7.275, 22.876], [2.721, 6.805, 19.807], [4.932, 2.026, 23.156], [7.596, 0.273, 24.263], [1.052, 2.026, 24.644], [10.184, 2.025, 23.168], [2.346, 3.773, 24.266], [4.706, 5.208, 15.965], [7.657, 5.706, 17.787], [9.065, 7.277, 22.871], [6.296, 5.525, 24.634], [2.346, 7.274, 24.267], [6.343, 7.273, 22.675], [1.095, 7.277, 22.682], [4.995, 5.43, 20.93], [3.816, 0.277, 22.869], [0.172, 5.53, 20.776], [6.578, 4.148, 15.691], [2.35, 0.274, 24.268], [6.602, 6.989, 19.682], [9.497, 5.365, 18.682], [4.973, 5.649, 18.054], [8.462, 2.076, 17.492], [5.979, 3.056, 18.418], [1.048, 5.529, 24.635], [2.482, 4.074, 19.139], [8.738, 5.527, 24.686], [4.93, 5.524, 23.158], [6.25, 4.794, 19.443], [6.3, 2.027, 24.63], [4.927, 9.06, 21.081], [10.208, 7.336, 18.843], [6.433, 7.489, 17.691], [4.005, 3.251, 16.222], [9.069, 0.274, 22.877], [1.094, 0.273, 22.687], [6.344, 0.274, 22.677], [9.989, 1.298, 16.289], [10.18, 5.528, 23.162], [10.212, 1.966, 11.298], [5.391, 1.024, 16.023], [9.407, 7.149, 12.626], [10.322, 1.757, 14.285], [8.652, 6.938, 14.43], [0.138, 9.976, 16.462], [2.934, 6.068, 16.391], [10.082, 8.902, 12.439], [6.854, 2.747, 10.641], [6.948, 8.902, 14.232], [0.716, 6.235, 12.383], [3.179, 0.991, 17.329], [4.606, 0.583, 19.463], [2.114, 2.475, 18.06], [8.577, 2.313, 12.366], [2.998, 5.648, 18.287], [0.889, 2.521, 16.601], [7.185, 1.113, 20.059], [1.443, 4.625, 10.379], [1.588, 1.409, 13.486], [9.677, 9.103, 17.908], [7.658, 9.24, 20.722], [1.214, 4.654, 14.878], [2.686, 8.97, 16.423]]}, "run_times": ["melt and quench of 2 cells with the learned potential PET-MAD, 64 runs (168 atoms): 2,081 to 5,093 s each on 4 vCPUs (AMD EPYC, Intel Xeon).", "r²SCAN relaxation, 127 runs (168 atoms): 87 to 958 s each on 16 vCPUs (AMD EPYC, Intel Xeon).", "HSE06 single point, 4 runs (168 atoms): 447 to 773 s each on 16 vCPUs (AMD EPYC, Intel Xeon)."]}